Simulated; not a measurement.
{"formula": "CsLa2CuTeS3", "space_group": "Cmcm", "property": "phonon spectrum", "method": {"name": "harmonic phonons by finite displacements in r²SCAN+rVV10", "program": "The DFT code for the forces and phonopy 4.13 for the interpolation, with our own scripts for the force constants and sums", "known_error": "In our tests of r²SCAN on insulators without moments, the highest optical frequency at Γ, without any longitudinal shift, was typically 1.3% from the measured one (91 crystals) and the entropy at 298 K 1.2% (62), with nine in ten within about 6 and 4%, but one soft polar mode was 30% too low."}, "notes": ["The force constants are from frozen waves at 6 distinct wavevectors, on a superlattice that is at least 8 Å across.", "The LO–TO splitting is from Born charges and ε∞ found by perturbation theory with r²SCAN.", "The optical frequencies at Γ are without the shift of the longitudinal modes.", "On a superlattice under 10 Å across the displacements may be off by 5% or more, since it has few of the long waves on which they rest.", "The sums over the modes are given whether or not the crystal survives to each temperature, and leave out anharmonicity and thermal expansion.", "An instability between the calculated wavevectors could be missed, as could a weak one to a uniform strain.", "The Debye temperature is that of a Debye spectrum with the same mean frequency, and can lie far from the usual one, which rests on the sound waves.", "The dispersion's lines are in the reciprocal axes of the conventional cell, and run from Γ up to the wave that doubles the primitive cell. A point with * is interpolated, which is least sure for the lowest branches, and can make a real mode imaginary. At ζ = 0 the longitudinal modes have their shift for that direction. On a superlattice under 10 Å across, a low mode with * can be off by half or more, as one was in our test of HfVGe.", "Wavevectors q are in the reciprocal axes of the conventional cell. After ≡ comes the shortest equivalent one.", "The values leave out spin–orbit coupling.", "The remaining notes are on the crystal's structure and ground state.", "r²SCAN+rVV10 puts Cu's and Ag's filled d levels too high, so such a compound's gap is typically 0.6 to 1.1 eV too narrow, and can close."], "structure": {"cell": {"a": 4.317, "b": 15.162, "c": 14.371}, "sites": [["Cs", "4c", 0, 0.0964, 0.25], ["La", "8f", 0, 0.3528, 0.0654], ["Cu", "4c", 0, 0.8238, 0.25], ["Te", "4a", 0, 0, 0], ["S", "4c", 0, 0.4058, 0.25], ["S", "8f", 0, 0.2606, 0.6137]], "relaxed_in": "r²SCAN+rVV10", "starting_structure": "a calculated one from the Open Quantum Materials Database"}, "values": {"has_imaginary_modes": false, "highest_frequency_cm-1": 336, "optical_frequencies_at_gamma_cm-1": [42, 42, 43, 47, 48, 52, 55, 57, 60, 70, 70, 80, 80, 82, 84, 87, 88, 108, 110, 111, 118, 119, 123, 125, 126, 140, 141, 143, 145, 198, 201, 211, 213, 218, 218, 218, 222, 231, 237, 241, 264, 273, 289, 316, 327], "highest_longitudinal_frequency_at_gamma_cm-1": 336, "frequencies_at_zone_boundary_cm-1": {"q = (0, 0, 1/2)": [24, 24, 24, 24, 45, 45, 47, 47, 50, 50, 62, 62, 65, 65, 78, 78, 85, 85, 89, 89, 109, 109, 113, 113, 123, 123, 126, 126, 142, 142, 144, 144, 198, 198, 214, 214, 218, 218, 221, 221, 233, 233, 268, 268, 286, 286, 332, 332], "q = (1, 0, 0) ≡ (0, 1, 0)": [37, 40, 43, 44, 48, 48, 51, 53, 55, 56, 59, 63, 64, 65, 68, 69, 72, 78, 85, 98, 102, 104, 111, 113, 117, 121, 121, 127, 143, 144, 148, 161, 201, 203, 211, 214, 217, 219, 221, 222, 230, 242, 252, 263, 273, 301, 311, 328], "q = (1/2, 1/2, 0)": [40, 49, 55, 55, 61, 61, 63, 65, 66, 68, 71, 76, 78, 78, 83, 86, 90, 90, 96, 97, 114, 114, 118, 118, 129, 129, 134, 135, 136, 138, 171, 174, 184, 185, 204, 207, 221, 222, 226, 226, 244, 246, 254, 254, 276, 276, 309, 311], "q = (1, 0, 1/2) ≡ (0, 1, 1/2)": [41, 41, 43, 43, 48, 48, 48, 48, 56, 56, 57, 57, 70, 70, 73, 73, 78, 78, 86, 86, 104, 104, 112, 112, 113, 113, 129, 129, 144, 144, 154, 154, 199, 199, 215, 215, 215, 215, 220, 220, 242, 242, 264, 264, 277, 277, 323, 323], "q = (1/2, 1/2, 1/2)": [45, 45, 54, 54, 60, 60, 62, 62, 71, 71, 73, 73, 74, 74, 88, 88, 92, 92, 100, 100, 109, 109, 119, 119, 129, 129, 133, 133, 138, 138, 172, 172, 183, 183, 208, 208, 221, 221, 227, 227, 239, 239, 267, 267, 269, 269, 311, 311]}, "dispersion_cm-1": {"(ζ, 0, 0)": {"ζ = 0": [0, 0, 0, 42, 42, 43, 48, 48, 53, 55, 57, 60, 70, 71, 80, 80, 82, 84, 87, 88, 110, 111, 113, 118, 119, 123, 125, 126, 140, 141, 145, 166, 198, 201, 211, 213, 218, 218, 222, 231, 237, 241, 264, 265, 273, 289, 316, 327], "ζ = 1/2*": [40, 50, 53, 58, 59, 60, 63, 65, 66, 68, 72, 76, 78, 80, 80, 84, 86, 87, 100, 101, 113, 114, 118, 119, 129, 129, 134, 135, 135, 138, 171, 174, 184, 185, 203, 209, 220, 223, 226, 226, 244, 246, 254, 254, 276, 277, 310, 311], "ζ = 1": [37, 40, 43, 44, 48, 48, 51, 53, 55, 56, 59, 63, 64, 65, 68, 69, 72, 78, 85, 98, 102, 104, 111, 113, 117, 121, 121, 127, 143, 144, 148, 161, 201, 203, 211, 214, 217, 219, 221, 222, 230, 242, 252, 263, 273, 301, 311, 328]}, "(0, ζ, 0)": {"ζ = 0": [0, 0, 0, 42, 42, 43, 47, 48, 52, 55, 57, 60, 70, 72, 80, 82, 83, 84, 87, 88, 108, 110, 113, 118, 119, 123, 125, 126, 140, 143, 145, 155, 201, 208, 211, 213, 218, 218, 218, 222, 231, 241, 255, 264, 273, 302, 316, 327], "ζ = 1/2*": [22, 26, 37, 42, 47, 48, 48, 49, 51, 52, 54, 59, 68, 69, 76, 77, 82, 82, 84, 90, 109, 111, 111, 113, 119, 120, 122, 127, 143, 144, 145, 158, 201, 205, 212, 213, 217, 218, 219, 222, 231, 241, 254, 264, 273, 301, 313, 327], "ζ = 1": [37, 40, 43, 44, 48, 48, 51, 53, 55, 56, 59, 63, 64, 65, 68, 69, 72, 78, 85, 98, 102, 104, 111, 113, 117, 121, 121, 127, 143, 144, 148, 161, 201, 203, 211, 214, 217, 219, 221, 222, 230, 242, 252, 263, 273, 301, 311, 328]}, "(0, 0, ζ)": {"ζ = 0": [0, 0, 0, 42, 42, 43, 47, 48, 52, 55, 58, 60, 70, 71, 80, 82, 82, 84, 87, 88, 108, 110, 111, 118, 119, 125, 125, 126, 141, 143, 144, 145, 198, 201, 213, 215, 218, 218, 218, 222, 231, 237, 264, 273, 281, 289, 327, 336], "ζ = 1/4*": [12, 13, 23, 34, 37, 47, 47, 48, 51, 56, 58, 60, 69, 70, 74, 81, 83, 86, 87, 90, 108, 109, 110, 117, 121, 125, 126, 126, 141, 143, 143, 144, 198, 200, 213, 216, 217, 218, 219, 222, 232, 236, 265, 271, 283, 288, 329, 335], "ζ = 1/2": [24, 24, 24, 24, 45, 45, 47, 47, 50, 50, 62, 62, 65, 65, 78, 78, 85, 85, 89, 89, 109, 109, 113, 113, 123, 123, 126, 126, 142, 142, 144, 144, 198, 198, 214, 214, 218, 218, 221, 221, 233, 233, 268, 268, 286, 286, 332, 332]}}, "density_of_states": {"bin_width_cm-1": 20, "percent_of_modes": [0, 2, 15, 14, 9, 10, 11, 3, 3, 4, 6, 9, 3, 6, 1, 3, 1]}, "mean_frequency_cm-1": 141, "mean_frequency_by_element_cm-1": {"Cs": 61, "La": 114, "Cu": 93, "Te": 91, "S": 218}, "debye_temperature_of_the_mean_frequency_K": 270, "widest_gap_cm-1": 9, "branch_groups": [{"branches": 32, "range_cm-1": [0, 174], "kinetic_energy_percent": {"La": 33, "Cs": 19, "Te": 19, "Cu": 18, "S": 12}}, {"branches": 14, "range_cm-1": [183, 302], "kinetic_energy_percent": {"S": 87, "La": 11}}, {"branches": 2, "range_cm-1": [309, 336], "kinetic_energy_percent": {"S": 94}}], "zero_point_energy_meV_per_atom": 26.2, "vibrational_free_energy_meV_per_atom": {"50 K": 25, "100 K": 19, "200 K": -6, "298 K": -41, "600 K": -195, "1000 K": -457}, "vibrational_entropy_J_per_K_mol_atoms": {"50 K": 6.5, "100 K": 16.2, "200 K": 30.3, "298 K": 39.6, "600 K": 56.6, "1000 K": 69.2}, "isochoric_heat_capacity_J_per_K_mol_atoms": {"50 K": 10.4, "100 K": 17.6, "200 K": 22.5, "298 K": 23.7, "600 K": 24.6, "1000 K": 24.8}, "isochoric_specific_heat_at_298_K_J_per_g_K": 0.272, "mean_on_site_force_constant_N_per_m": {"Cs": 31, "La": 130, "Cu": 41, "Te": 73, "S": 97}, "rms_displacement_along_one_axis_at_298_K_Å": {"Cs": 0.133, "La": 0.09, "Cu": 0.154, "Te": 0.111, "S": 0.099}, "rms_displacement_along_one_axis_at_0_K_Å": {"Cs": 0.047, "La": 0.036, "Cu": 0.059, "Te": 0.042, "S": 0.053}, "rms_displacement_by_axis_at_298_K_Å": {"Cs": {"a": 0.142, "b": 0.13, "c": 0.125}, "La": {"a": 0.083, "b": 0.094, "c": 0.092}, "Cu": {"a": 0.206, "b": 0.134, "c": 0.103}, "Te": {"a": 0.091, "b": 0.099, "c": 0.138}, "S": {"a": 0.099, "b": 0.105, "c": 0.091}}}, "ground_state": {"method": "r²SCAN+rVV10", "program": "dft", "energy_above_hull_meV_per_atom": 12, "magnetic_order": "none"}, "notes_on_the_results": {"notes": ["The zone's boundary is listed only where a wave doubles the cell. The softest mode there has 38% of its kinetic energy on La, 23% on Cs, 18% on Te and 11% on S, and moves the atoms mostly along a."]}, "run_times": {"this_property": ["r²SCAN+rVV10 single point, 71 runs: from 21 s (16 atoms, 64 k-points) to 2.0 min (32 atoms, 32 k-points) on 16 vCPUs, summing to 59 min.", "r²SCAN DFPT permittivity and Born charges with their ground state (16 atoms, 40 k-points, 135-point k-mesh for the density and further k-points of its own for the field's response): 3.2 min on 16 vCPUs (Intel Xeon).", "phonopy, phonon spectrum and thermal properties from given force constants (16 atoms): 3 s on 4 vCPUs (AMD EPYC).", "phonopy, phonon density of states from given force constants (16 atoms): 2 s on 4 vCPUs (AMD EPYC).", "phonopy, phonon dispersion from given force constants (16 atoms): 2 s on 4 vCPUs (AMD EPYC).", "Together these used 17 vCPU-hours."]}}